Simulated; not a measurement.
{"series": "Permittivity and gap: perovskite BaTiO₃ with 1 La for Ba and 1 M for Ti in 8 formula units, with its cations in a quasi-random order, stress-free", "what_changes": "M", "about": "These values are gathered from the members' own records, and the series may have further members that aren't given here. A pair of members is compared in the methods that have both. The methods disagree on it if two put it in opposite orders, each by more than any stated margin, and it's otherwise too close to tell if one is within that margin. Signs are counted likewise. A percentage is null where the mean size is within the margin. Agreement between methods doesn't show that they're right.", "quantities": [{"quantity": "1000 over the mean static permittivity", "methods_and_checks": ["DFT in VASP at 0 K, in small ordered cells, from structures that the learned potential PET-MAD proposed. Each functional has its own relaxations. A ferroelectric cell's permittivity is that of one frozen domain. So a dopant or strain that makes it more polar can lower it here, and yet raise it at room temperature, by bringing the Curie point nearer. No such permittivity has a check against measurements. Of the checks against measurements that bear on such cells, r²SCAN+rVV10 passed 2 and missed 3, as the members' records say. It missed the check of changes with doping and alloying. A doped cell is one arrangement in one shape of cell, either of which can decide the sign of a change."], "members": [{"member": "Al", "note": "By formal charges, its ions' shifts give a polarisation in µC/cm² of 14.2 in r²SCAN+rVV10, 14.1 in PBEsol and 8.3 in the LDA. Its own record lists a doubt.", "r²SCAN+rVV10": 10.8, "PBEsol": 9.7, "LDA": 5.1}, {"member": "Ga", "note": "By formal charges, its ions' shifts give a polarisation in µC/cm² of 16.4 in r²SCAN+rVV10, 16.5 in PBEsol and 11 in the LDA. Its own record lists a doubt.", "r²SCAN+rVV10": 13.5, "PBEsol": 12.0, "LDA": 6.6}, {"member": "Sc", "note": "By formal charges, its ions' shifts give a polarisation in µC/cm² of 20.7 in r²SCAN+rVV10, 21.4 in PBEsol and 17.5 in the LDA. Its own record lists a doubt.", "r²SCAN+rVV10": 18.8, "PBEsol": 16.9, "LDA": 13.1}], "agreement": {"margin": 0.4, "all methods": {"on_each_member's_sign": {"agree": 3, "disagree": 0}, "on_each_pair's_order": {"agree": 3, "disagree": 0}}, "PBEsol against r²SCAN+rVV10": {"on_each_member's_sign": {"agree": 3, "disagree": 0}, "on_each_pair's_order": {"agree": 3, "disagree": 0}, "mean_difference": -1.5, "mean_absolute_difference_as_percent_of_the_mean_size": 10.4, "mean_absolute_difference_in_changes_between_members_as_percent_of_their_mean_size": 10.0}, "LDA against r²SCAN+rVV10": {"on_each_member's_sign": {"agree": 3, "disagree": 0}, "on_each_pair's_order": {"agree": 3, "disagree": 0}, "mean_difference": -6.1, "mean_absolute_difference_as_percent_of_the_mean_size": 42.5, "mean_absolute_difference_in_changes_between_members_as_percent_of_their_mean_size": 15.0}}}, {"quantity": "the permittivity between fields of ±1 MV/cm along the most polarisable axis", "methods_and_checks": ["DFT in VASP at 0 K, in small ordered cells, from structures that the learned potential PET-MAD proposed. Each functional has its own relaxations. Of the checks against measurements that bear on such cells, r²SCAN+rVV10 passed none and missed 1, as the members' records say. A doped cell is one arrangement in one shape of cell, either of which can decide the sign of a change."], "members": [{"member": "Al", "note": "The field switches it in every functional. Its own record lists a doubt.", "r²SCAN+rVV10": 217.0, "PBEsol": 219.0, "LDA": 186.0}, {"member": "Ga", "note": "The field switches it in every functional. Its own record lists a doubt.", "r²SCAN+rVV10": 226.0, "PBEsol": 230.0, "LDA": 199.0}, {"member": "Sc", "note": "The field switches it in the LDA. Its own record lists a doubt.", "r²SCAN+rVV10": 57.2, "PBEsol": 65.2, "LDA": 226.0}], "agreement": {"margin": 6.0, "all methods": {"on_each_member's_sign": {"agree": 3, "disagree": 0}, "on_each_pair's_order": {"agree": 1, "disagree": 2}}, "PBEsol against r²SCAN+rVV10": {"on_each_member's_sign": {"agree": 3, "disagree": 0}, "on_each_pair's_order": {"agree": 3, "disagree": 0}, "mean_difference": 4.67, "mean_absolute_difference_as_percent_of_the_mean_size": 2.8, "mean_absolute_difference_in_changes_between_members_as_percent_of_their_mean_size": 3.6}, "LDA against r²SCAN+rVV10": {"on_each_member's_sign": {"agree": 3, "disagree": 0}, "on_each_pair's_order": {"agree": 1, "disagree": 2}, "mean_difference": 36.9, "mean_absolute_difference_as_percent_of_the_mean_size": 45.3, "mean_absolute_difference_in_changes_between_members_as_percent_of_their_mean_size": 118.4}}}, {"quantity": "the gap, in eV", "methods_and_checks": ["DFT in VASP at 0 K, in small ordered cells, from structures that the learned potential PET-MAD proposed. Each functional has its own relaxations, but for the hybrids and any G₀W₀, which are on the r²SCAN+rVV10 structures. Of the checks against measurements that bear on such cells, HSE06 passed 1 and missed none, as the members' records say. A doped cell is one arrangement in one shape of cell, either of which can decide the sign of a change."], "members": [{"member": "Al", "note": "Its own record lists a doubt.", "r²SCAN+rVV10": 2.49, "PBEsol": 2.12, "LDA": 1.94, "HSE06": 3.6, "dielectric-dependent hybrid": 3.59}, {"member": "Ga", "note": "Its own record lists a doubt.", "r²SCAN+rVV10": 2.63, "PBEsol": 2.24, "LDA": 2.06, "HSE06": 3.76, "dielectric-dependent hybrid": 3.75}, {"member": "Sc", "note": "Its own record lists a doubt.", "r²SCAN+rVV10": 2.74, "PBEsol": 2.35, "LDA": 2.18, "HSE06": 3.87, "dielectric-dependent hybrid": 3.9}], "agreement": {"margin": 0.02, "all methods": {"on_each_member's_sign": {"agree": 3, "disagree": 0}, "on_each_pair's_order": {"agree": 3, "disagree": 0}}, "PBEsol against r²SCAN+rVV10": {"on_each_member's_sign": {"agree": 3, "disagree": 0}, "on_each_pair's_order": {"agree": 3, "disagree": 0}, "mean_difference": -0.383, "mean_absolute_difference_as_percent_of_the_mean_size": 14.6, "mean_absolute_difference_in_changes_between_members_as_percent_of_their_mean_size": 8.0}, "LDA against r²SCAN+rVV10": {"on_each_member's_sign": {"agree": 3, "disagree": 0}, "on_each_pair's_order": {"agree": 3, "disagree": 0}, "mean_difference": -0.56, "mean_absolute_difference_as_percent_of_the_mean_size": 21.4, "mean_absolute_difference_in_changes_between_members_as_percent_of_their_mean_size": 8.0}, "HSE06 against r²SCAN+rVV10": {"on_each_member's_sign": {"agree": 3, "disagree": 0}, "on_each_pair's_order": {"agree": 3, "disagree": 0}, "mean_difference": 1.12, "mean_absolute_difference_as_percent_of_the_mean_size": 42.9, "mean_absolute_difference_in_changes_between_members_as_percent_of_their_mean_size": 8.0}, "dielectric-dependent hybrid against r²SCAN+rVV10": {"on_each_member's_sign": {"agree": 3, "disagree": 0}, "on_each_pair's_order": {"agree": 3, "disagree": 0}, "mean_difference": 1.13, "mean_absolute_difference_as_percent_of_the_mean_size": 43.0, "mean_absolute_difference_in_changes_between_members_as_percent_of_their_mean_size": 24.0}}}]}